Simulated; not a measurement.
{"material": "amorphous Al₅₆K₂₆Y₁₈ oxide", "family": "silicate glasses and oxynitrides", "design": {"base": "Al", "second": "Y", "second_percent": 18, "third": "K", "third_percent": 26, "fourth": null, "fourth_percent": 0, "nitrogen": 0}, "nominal_atomic_percent": {"Al": 25.0, "K": 11.61, "O": 55.36, "Y": 8.04}, "method": "One cell of this glass, which learned potentials quenched from the melt and DFT then relaxed. One cell's values scatter about the glass's. Springs kept the hot anions from pairing. So fast a quench leaves more disorder than a real glass has, and the composition may really crystallise or unmix. VASP then calculated the cells in r²SCAN+rVV10 at one k-point, without spin. A cell counts as relaxed if no force is over 0.15 eV/Å. A learned potential proposes how the ions follow a strain or a field, and directions in which it slides are pinned. That can leave one cell's modulus a fifth too high. The moduli are Voigt's averages, an upper bound. Neighbours are counted within 1.32 times the cation's usual distance to its three nearest anions, and their means are over the cations. The mean bond length averages each kind of bond's median. The formation energy is from the elements' crystals and molecules, whose runs had their own cutoff and k-meshes, with no correction. The electrons' responses are plain r²SCAN's. The spectrum is of independent electrons on a finer mesh, with the empty bands raised by HSE06's shift. Tauc's line is fitted where α is 30,000 to 200,000 per cm, and no gap is given where it ends well below the cells' lowest transitions. The index is at 633 nm, from ε∞ in a finite field, with that spectrum's dispersion.", "check_against_measurements": {"summary": "Against measurements on dense films and bulk glasses of oxides and oxynitrides, this method's mean error, and its root-mean-square error in a change, were: density 1% low and 5% (45 cases); Young's modulus 18% low and 21% (29 cases); index 1% high and 3% (34 cases); dielectric constant κ 3% low and 37% (76 cases); Tauc gap 13% low and 23% (31 cases, and 1 with no value). Over amorphous materials of all sorts, they were 1% high and 2% for 50 bond lengths, and 1% high and 13% for 53 coordination numbers. No formation energy or thermal conductivity was compared.", "properties": {"density": {"bar": "met", "least_change_taken_as_resolved": "12%"}, "Young's modulus": {"bar": "missed, with an error in a change of 21% (23% among films), against a bar of 11% and 64% for predicting no change", "least_change_taken_as_resolved": "26%"}, "refractive index": {"bar": "missed, with an error in a change of 4.1% among films, against a bar of 3.5% and 19% for predicting no change", "least_change_taken_as_resolved": "7%"}, "dielectric constant κ": {"bar": "missed, with an error in a change of 37% (45% among films), against a bar of 15% and 90% for predicting no change", "least_change_taken_as_resolved": "45%"}, "Tauc gap": {"bar": "missed, with an error in a change of 23%, against a bar of 9% and 39% for predicting no change", "least_change_taken_as_resolved": "26%"}, "mean bond length": {"bar": "missed, with an error in a change of 2.7% among films, against a bar of 2% and 22% for predicting no change", "least_change_taken_as_resolved": "4%"}, "mean coordination number": {"bar": "missed, with an error in a change of 13% (15% among films), against a bar of 10% and 69% for predicting no change", "least_change_taken_as_resolved": "17%"}}}, "atoms_in_the_cell": {"Al": 24, "K": 12, "O": 54, "Y": 8}, "density_g_per_cm3": 3.083, "youngs_modulus_gpa": 58.785, "mean_coordination": 5.114, "mean_bond_length_angstrom": 2.252, "formation_energy_ev_per_atom": -3.072, "static_dielectric_constant": 9.306, "refractive_index": 1.652, "tauc_gap_ev": 5.137, "bulk_modulus_gpa": 47.705, "shear_modulus_gpa": 22.703, "electronic_dielectric_constant": 2.677, "hse06_gap_between_levels_at_gamma_ev": 4.682, "failures": [], "structure_from_the_learned_potential": {"cubic_cell_side_angstrom": 11.368, "positions_angstrom": {"Al": [[4.41, 5.46, 3.091], [5.559, 1.642, 7.772], [7.766, 5.577, 4.238], [4.004, 8.609, 3.534], [5.273, 10.052, 8.461], [6.947, 4.115, 6.814], [0.686, 2.009, 11.053], [1.871, 4.428, 4.911], [7.073, 8.377, 3.665], [10.491, 6.609, 4.699], [1.972, 7.318, 5.489], [8.621, 10.216, 10.972], [11.099, 9.153, 5.908], [2.964, 9.243, 1.029], [3.784, 5.163, 7.26], [6.999, 0.363, 9.434], [3.069, 0.455, 7.349], [11.23, 1.064, 1.96], [4.821, 10.973, 4.571], [10.074, 8.906, 8.816], [8.804, 10.549, 2.193], [1.717, 10.255, 3.679], [6.477, 5.806, 1.666], [11.234, 6.436, 7.548]], "K": [[7.955, 6.842, 8.194], [9.316, 7.015, 1.004], [2.894, 2.101, 2.07], [7.4, 2.495, 2.278], [2.509, 5.717, 11.25], [4.755, 2.717, 4.686], [2.428, 8.309, 8.696], [5.362, 4.078, 10.562], [0.057, 4.681, 2.508], [7.977, 0.176, 5.509], [8.749, 3.324, 10.348], [5.985, 8.078, 11.058]], "O": [[3.595, 10.614, 8.508], [9.403, 5.808, 3.561], [1.409, 1.048, 7.315], [4.714, 5.631, 1.368], [6.339, 11.346, 7.749], [7.977, 4.295, 5.386], [9.632, 0.682, 2.554], [8.692, 0.264, 9.831], [8.221, 4.213, 8.004], [3.518, 10.605, 3.455], [2.333, 2.441, 10.618], [7.487, 5.117, 0.482], [5.141, 1.6, 0.761], [5.887, 0.575, 3.619], [4.366, 6.92, 4.011], [0.332, 4.759, 7.806], [2.15, 8.272, 11.204], [10.583, 8.293, 4.508], [7.254, 7.14, 4.946], [0.77, 7.828, 6.716], [1.028, 0.625, 3.217], [3.447, 10.8, 0.404], [10.009, 6.124, 6.312], [2.836, 3.995, 6.324], [9.746, 9.666, 0.915], [6.288, 4.972, 3.298], [7.522, 10.758, 0.921], [5.567, 5.288, 6.923], [4.425, 8.739, 1.828], [0.753, 10.424, 5.246], [0.995, 6.027, 4.708], [8.602, 8.889, 9.838], [11.232, 10.044, 9.493], [3.061, 4.419, 3.553], [3.304, 4.866, 8.891], [10.617, 7.261, 8.928], [6.273, 2.558, 6.567], [5.496, 9.224, 4.49], [0.477, 3.366, 4.865], [1.527, 9.467, 2.097], [5.518, 8.452, 7.916], [2.48, 8.626, 4.474], [3.841, 1.857, 8.164], [4.09, 0.314, 5.958], [0.087, 2.686, 1.206], [6.996, 7.418, 2.195], [5.87, 10.533, 10.102], [8.102, 9.733, 3.519], [6.182, 1.895, 9.437], [0.412, 0.398, 0.379], [10.049, 1.61, 6.579], [10.019, 9.707, 7.203], [11.251, 2.285, 9.521], [3.256, 6.715, 6.55]], "Y": [[5.345, 7.405, 6.052], [4.026, 0.966, 10.402], [5.408, 11.063, 1.624], [10.643, 0.515, 8.418], [1.866, 3.237, 8.425], [0.423, 9.645, 0.173], [0.401, 1.244, 5.299], [9.889, 3.881, 6.631]]}}, "structure_relaxed_by_dft": {"cubic_cell_side_angstrom": 11.318, "positions_angstrom": {"Al": [[4.421, 5.492, 3.041], [5.407, 1.483, 7.558], [7.761, 5.534, 4.19], [4.027, 8.61, 3.598], [5.215, 9.937, 8.478], [6.914, 4.014, 6.767], [0.659, 2.049, 10.998], [1.867, 4.399, 4.855], [7.056, 8.347, 3.657], [10.458, 6.551, 4.638], [1.963, 7.275, 5.484], [8.593, 10.227, 10.933], [11.027, 9.097, 5.865], [2.983, 9.238, 1.062], [3.777, 5.113, 7.198], [6.927, 0.358, 9.333], [2.986, 0.416, 7.317], [11.215, 1.088, 1.961], [4.863, 10.972, 4.612], [9.914, 8.859, 8.748], [8.816, 10.516, 2.213], [1.721, 10.212, 3.687], [6.467, 5.847, 1.573], [11.117, 6.413, 7.508]], "K": [[7.805, 6.451, 8.958], [9.289, 7.051, 1.007], [2.906, 2.124, 2.038], [7.516, 2.451, 2.464], [2.541, 5.667, 11.173], [4.805, 2.782, 4.552], [2.49, 8.125, 8.665], [5.315, 4.036, 10.459], [0.221, 4.809, 2.369], [7.97, 0.084, 5.547], [8.659, 3.193, 10.329], [5.823, 8.05, 11.019]], "O": [[3.535, 10.506, 8.443], [9.391, 5.736, 3.486], [1.335, 1.007, 7.234], [4.699, 5.693, 1.318], [6.293, 11.167, 7.691], [7.926, 4.225, 5.319], [9.659, 0.678, 2.641], [8.619, 0.307, 9.767], [8.181, 4.099, 7.965], [3.511, 10.594, 3.572], [2.308, 2.489, 10.582], [7.402, 5.322, 0.236], [5.15, 1.666, 0.737], [5.902, 0.597, 3.606], [4.441, 6.917, 4.014], [0.313, 4.753, 7.765], [2.211, 8.246, 11.17], [10.558, 8.237, 4.448], [7.26, 7.089, 4.9], [0.747, 7.788, 6.701], [1.081, 0.643, 3.193], [3.419, 10.811, 0.436], [9.947, 6.077, 6.236], [2.828, 3.952, 6.261], [9.744, 9.668, 0.905], [6.314, 4.959, 3.18], [7.546, 10.813, 0.952], [5.555, 5.203, 6.882], [4.442, 8.788, 1.892], [0.734, 10.374, 5.219], [0.999, 5.995, 4.679], [8.485, 8.891, 9.819], [11.081, 9.988, 9.45], [3.057, 4.454, 3.49], [3.28, 4.846, 8.828], [10.451, 7.21, 8.884], [6.237, 2.468, 6.474], [5.516, 9.218, 4.566], [0.47, 3.346, 4.801], [1.533, 9.45, 2.097], [5.436, 8.298, 8.038], [2.468, 8.572, 4.464], [3.728, 1.82, 8.138], [4.221, 0.423, 6.046], [0.04, 2.714, 1.204], [6.989, 7.434, 2.158], [5.803, 10.516, 10.096], [8.089, 9.697, 3.519], [6.059, 1.85, 9.253], [0.423, 0.433, 0.369], [9.952, 1.594, 6.527], [9.923, 9.661, 7.134], [11.183, 2.286, 9.458], [3.276, 6.674, 6.501]], "Y": [[5.411, 7.344, 6.102], [4.012, 1.004, 10.344], [5.421, 11.076, 1.605], [10.568, 0.515, 8.351], [1.837, 3.224, 8.373], [0.474, 9.631, 0.128], [0.317, 1.231, 5.216], [9.838, 3.851, 6.585]]}}, "run_times": ["melt and quench on the learned potential PET-MAD-S 1.6 (with VASP's single points, to correct its pressure), 6 runs (98 to 103 atoms): 5,732 to 8,057 s each on 4 vCPUs (AMD EPYC).", "r²SCAN+rVV10 relaxation in VASP, 6 runs (98 to 103 atoms): 249 to 2,153 s each on 16 vCPUs (AMD EPYC, Intel Xeon).", "r²SCAN response to a field in VASP, 4 runs (98 to 103 atoms): 1,553 to 2,829 s each on 16 vCPUs (AMD EPYC).", "r²SCAN+rVV10 force constants in VASP, 4 runs (98 to 103 atoms): 461 to 992 s each on 16 vCPUs (AMD EPYC, Intel Xeon).", "r²SCAN+rVV10 elastic constants in VASP, 6 runs (98 to 103 atoms): 548 to 1,724 s each on 16 vCPUs (AMD EPYC, Intel Xeon).", "HSE06 levels in VASP, 4 runs (98 to 103 atoms): 201 to 300 s each on 16 vCPUs (AMD EPYC).", "r²SCAN optical spectrum in VASP, 4 runs (98 to 103 atoms): 582 to 1,335 s each on 16 vCPUs (AMD EPYC)."]}